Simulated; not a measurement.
{"formula": "InAlAs2", "space_group": "P-4m2", "property": "large polarons", "method": {"name": "r²SCAN+rVV10, by Fröhlich's model and Feynman's solution of it, from the band masses, the Born charges and the vibrations at Γ, with the response to a field in r²SCAN", "program": "dft", "known_error": "In our tests on six simple semiconductors and halides, the electrons' coupling lay within 20% of the value that follows from measurements in five (listed by Devreese, arXiv:cond-mat/0004497) and was half of it in CuCl (whose measured phonon we took from memory), and holes, edges of d or f bands and compounds of Pb, Bi or Po weren't tested."}, "notes": ["Spin–orbit coupling is left out. Where the edge is made of the p, d or f levels of In or As, it can change a mass severalfold, and the other values change with the mass.", "Masses are in electron masses, at the polar phonons' energy from each band edge, and α is the Fröhlich coupling. The model leaves out short-range forces, which can trap a carrier whatever its α.", "The remaining notes are on the crystal's structure and ground state.", "The gap in r²SCAN+rVV10 is typically 20 to 30% too narrow, by our tests."], "caution": "Some of these results are doubtful; see the notes after them.", "structure": {"cell": {"a": 4.144, "c": 5.875}, "sites": [["In", "1a", 0, 0, 0], ["Al", "1c", 0.5, 0.5, 0.5], ["As", "2g", 0, 0.5, 0.2714]], "relaxed_in": "r²SCAN+rVV10", "starting_structure": "a calculated one, made by putting other elements into a structure from the Materials Project or the Crystallography Open Database and relaxing it with the learned potential PET-OMat"}, "values": {"electron_frohlich_coupling": 0.126, "electron_polaron_binding_meV": 4.3, "electron_polaron_mass_m_e": 0.093, "hole_frohlich_coupling": 0.248, "hole_polaron_binding_meV": 8.4, "hole_polaron_mass_m_e": 0.39, "mean_longitudinal_polar_phonon_meV": 34}, "ground_state": {"method": "r²SCAN+rVV10", "program": "dft", "energy_above_hull_meV_per_atom": 12, "magnetic_order": "none"}, "notes_on_the_results": {"notes": ["ε∞ is 9.79 and ε₀ is 12.2, and 1/ε∞ − 1/ε₀, as a mean over directions, is 0.0203. The longitudinal polar modes that screen most lie between 27 and 46 meV.", "Electrons, at Γ: the conductivity mass is 0.091, and α uses ⟨√m⟩² = 0.093. Summed over the polar modes, α is 0.13, and with a mean phonon of 34 meV the length √(ħ/2mω) is 34.8 Å. The polaron is bound by 4.3 meV, and its mass is 0.093.", "Holes, at Γ: the conductivity mass is 0.37, and α uses ⟨√m⟩² = 0.36, over 2 bands. Summed over the polar modes, α is 0.25, and with a mean phonon of 34 meV the length √(ħ/2mω) is 17.8 Å. The polaron is bound by 8.4 meV, and its mass is 0.39. With the band's anisotropy, the coupling is taken to add to the polaron's mass as α = 0.27 would in a round band. By direction and band, the masses run from about 0.070 to 2.0 or more, so one mass stands for them only roughly.", "With so narrow a calculated gap, ε∞ and a light band's mass can be far off, and the polarons' values with them.", "The remaining notes are on the crystal's structure and ground state.", "Another structure of this formula, one from Alexandria in space group I-42d, lies 12 meV per atom below the crystal."]}, "run_times": {"this_property": ["r²SCAN+rVV10 finite-difference Γ-point phonons with their ground state (4 atoms, 216 k-points): 14 s on 16 vCPUs (AMD EPYC).", "r²SCAN DFPT permittivity and Born charges with their ground state (4 atoms, 216 k-points, 1,000-point k-mesh for the density and further k-points of its own for the field's response): 91 s on 4 vCPUs (AMD EPYC).", "r²SCAN+rVV10 single point with band energies (4 atoms, 96 k-points, bands at 49 k-points): 7 s on 4 vCPUs (AMD EPYC).", "Together these used 10 vCPU-minutes."]}}